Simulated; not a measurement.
{"formula": "PuNBr", "space_group": "P4/nmm", "property": "relaxed structure and formation energy", "method": {"name": "r²SCAN+rVV10", "program": "dft", "known_error": "On compounds of Pa to Cm in our tests, with or without rVV10, it missed over 50 measured formation enthalpies by 0.07 to 0.08 eV per atom and 147 volumes by 2.2% on average."}, "notes": ["A learned potential took the relaxation's first steps, and DFT finished it. No distortion of lower symmetry was looked for, except any that an order of spins or orbitals brings, so the crystal may be unstable against one.", "The values with spin–orbit coupling rest on a further run, with no atom moved and the spins started along c. All the others leave it out. With Pa to Cm we haven't tested the coupling's effect on the formation energy against measurement, and it can differ much between functionals and between programs.", "The hull is built from a list of measured and predicted phases of these elements, in the same method. Most of those were relaxed by a learned potential and then loosely by DFT, which in a few left the potential's cell as it was.", "In our tests the cohesive energies of Th to Cm missed by up to 1 eV per atom.", "The density takes Pu's mass number as 244.", "A partly filled 5f shell has several states in r²SCAN, and a calculation can end in one that is up to 0.1 eV per atom above the lowest, with another gap and another ranking of the magnetic orders.", "The moments on plutonium are the spins alone, without the orbital moment, which opposes the spin and is usually as large or larger. The real moments on plutonium, and their order, may be quite different, or they may vanish.", "Plutonium has no stable isotope, so this crystal is radioactive.", "Whether the band gap is direct is left open, since the calculated cell, of 24 atoms, is nearly 4 copies of a smaller one, whose bands it folds together. r²SCAN puts the filled 5f levels of plutonium too high and the empty ones too low, so the real gap may be much wider than r²SCAN's, as it was by 1.5 to 2 eV in our tests of three dioxides.", "Its two gaps alone don't show whether spin–orbit coupling has inverted the bands.", "r²SCAN+rVV10 can choose the wrong magnetic order, or give one to a crystal that really has none."], "caution": "Some of these results are doubtful; see the notes after them.", "values": {"formation_energy_eV_per_atom": -1.763, "energy_above_hull_meV_per_atom": 0, "cohesive_energy_eV_per_atom": 5.09, "band_gap_eV": 0.12, "density_g_per_cm3": 9.33, "volume_Å3_per_atom": 20.05, "magnetic_order": "ferromagnetic", "kind_of_order_is_decided_in_this_method": true, "net_moment_μB_per_formula_unit": 4.0, "formation_energy_with_spin_orbit_eV_per_atom": -1.793, "band_gap_with_spin_orbit_eV": 0.06, "dimensions_of_bonding": 2, "is_polar": false, "nearest_neighbours_Å": {"Pu–N": 2.25, "Pu–Br": 3.19}, "neighbours": {"Pu": "4 N at 2.25 Å and 4 Br at 3.19 Å [1 more Br at 3.89 Å]", "N": "4 Pu at 2.25 Å", "Br": "4 Pu at 3.19 Å"}, "shortest_distances_of_other_pairs_Å": {"Pu–Pu": 3.56}, "lowest_mixture_of_other_formulas": [{"formula": "Pu2N2Br", "space_group": "P-3m1", "share_of_atoms": 0.667, "formation_energy_eV_per_atom": -1.755, "structure_is_from": "Alexandria"}, {"formula": "PuBr3", "space_group": "C2/m", "share_of_atoms": 0.267, "formation_energy_eV_per_atom": -1.936, "structure_is_from": "the Materials Project"}, {"formula": "N2", "space_group": "P4_2/mnm", "share_of_atoms": 0.067, "formation_energy_eV_per_atom": -0.047, "structure_is_from": "the Materials Project"}], "energy_above_that_mixture_meV_per_atom": -74}, "structure": {"origin_choice": 2, "cell": {"a": 3.886, "c": 7.967}, "sites": [["Pu", "2c", 0.25, 0.25, 0.1424], ["N", "2a", 0.75, 0.25, 0], ["Br", "2c", 0.25, 0.25, 0.6537]], "relaxed_in": "r²SCAN+rVV10", "before_relaxation": {"source": "a calculated one from the Alexandria database", "space_group": "P4/nmm", "origin_choice": 2, "cell": {"a": 3.826, "c": 9.203}, "sites": [["Pu", "2c", 0.25, 0.25, 0.1247], ["N", "2a", 0.75, 0.25, 0], ["Br", "2c", 0.25, 0.25, 0.6892]]}}, "notes_on_the_results": {"notes": ["Through its 4 N and 4 Br, Pu shares faces with 4 Pu, edges with 4 Pu, and corners with 4 Pu.", "The strongest bonds, judged by their lengths, form layers, and the shortest contact between those is Br–Br at 3.68 Å.", "The formation energy is relative to distorted δ-Pu (not its usual form, antiferromagnetic in r²SCAN+rVV10, unlike the real metal), N₂ molecules and solid Br₂.", "Another structure of this formula, one from Alexandria in space group P4/nmm too but with its atoms arranged differently, lies 21 meV per atom above the crystal.", "A distortion to a lower symmetry strains the crystal by up to 0.5% and shifts atoms by up to 0.02 Å, which is averaged out in the structure that is given."]}, "run_times": {"relaxation_and_ground_state": ["The learned potential PET-OMat, first guess at the structure, which DFT may not use (6 atoms): 9 s on 4 vCPUs (AMD EPYC).", "r²SCAN+rVV10 single point, 10 runs (spin-polarised): from 15 s to 47 s (both of those: 6 atoms, 294 k-points, light settings) on 4 vCPUs, summing to 4.7 min.", "r²SCAN+rVV10 single point, 11 runs (spin-polarised): from 17 s (12 atoms, 196 k-points, light settings) to 5.4 min (24 atoms, 96 k-points, light settings) on 16 vCPUs, summing to 16 min.", "r²SCAN+rVV10 relaxation, 10 runs (spin-polarised): from 21 s (6 atoms, 294 k-points, 2 steps) to 8.7 min (24 atoms, 256 k-points, 4 steps) on 16 vCPUs, summing to 28 min.", "r²SCAN+rVV10 single point with band energies, 2 runs (24 atoms, 256 k-points, spin-polarised): 8.0 min (bands at 80 k-points) and 8.5 min (bands at 17 k-points) on 32 vCPUs (Intel Xeon).", "r²SCAN+rVV10 single point with band energies (24 atoms, 36 k-points, bands at 18 k-points, spin-polarised): 4.1 min on 16 vCPUs (Intel Xeon).", "r²SCAN+rVV10+SOC single point with band energies, 2 runs (24 atoms, 36 k-points): 18 min (bands at 18 k-points) and 34 min (with a search for the band edges over many further k-points) on 16 vCPUs (AMD EPYC).", "Together these used 36 vCPU-hours."]}}